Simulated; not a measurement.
{"formula": "La3Re2O10", "space_group": "C2/m", "property": "effective masses", "method": {"name": "r²SCAN without spin–orbit coupling or phonons, as the bare bands' conductivity masses, averaged over each edge's carriers at 300 K", "program": "The DFT code and BoltzTraP2 26.3.1", "known_error": "We have no test on magnets or on bands as narrow as its electrons' and holes', whose masses depend strongly on the functional, and whose real carriers often hop as small polarons."}, "notes": ["A carrier's mass is the harmonic mean over directions.", "The distance to the next band is the least at one k-point, among the states within 0.1 eV of the edge.", "The masses are averaged over magnetic domains.", "Spin–orbit coupling on its heavy atoms can change the masses markedly.", "The moments are held in their order, which a real crystal may have lost at 300 K. Another order, even of nearly the same energy, can halve or double a heavy mass.", "The remaining notes are on the crystal's structure and ground state.", "r²SCAN can choose the wrong magnetic order, or give one to a crystal that really has none."], "caution": "Some of these results are doubtful; see the notes after them.", "values": {"electron_mass_mₑ": 4.0, "electron_masses_by_direction_mₑ": {"along b": 2.8, "normal to the bc plane": 3.4, "along c": 9.2}, "electron_density_of_states_mass_mₑ": 3.9, "effective_density_of_conduction_states_at_300_K_per_cm3": 2e+20, "distance_to_the_next_conduction_band_of_its_spin_eV": 0.18, "hole_mass_mₑ": 12, "hole_masses_by_direction_mₑ": {"at 18° from the normal to the bc plane": 8.5, "along b": 10, "at 18° from c": 42}, "hole_density_of_states_mass_mₑ": 9.6, "effective_density_of_valence_states_at_300_K_per_cm3": 7.5e+20, "distance_to_the_next_valence_band_of_its_spin_eV": 0.93}, "structure": {"cell": {"a": 7.898, "b": 7.853, "c": 7.134, "beta": 115.21}, "sites": [["La", "2a", 0, 0, 0], ["La", "4h", 0, 0.2581, 0.5], ["Re", "4i", 0.3659, 0, 0.8257], ["O", "4i", 0.0963, 0, 0.7195], ["O", "4i", 0.3289, 0, 0.5294], ["O", "4i", 0.354, 0, 0.096], ["O", "8j", 0.1336, 0.2648, 0.2122]], "relaxed_in": "r²SCAN", "starting_structure": "a measured one from the Crystallography Open Database"}, "ground_state": {"method": "r²SCAN", "program": "dft", "energy_above_hull_meV_per_atom": 0, "magnetic_order": "antiferromagnetic"}, "notes_on_the_results": {"notes": ["The gap of these bands, 0.48 eV, is well under HSE06's, 1.26, but HSE06 can overstate the gaps of such compounds, so either may be the nearer.", "The real crystal may be a metal, without these band edges.", "The magnetic cell is twice as large as the crystal's primitive cell. That folds the bands, so the next band can be the same one, brought from another wavevector.", "The remaining notes are on the crystal's structure and ground state.", "In r²SCAN, a gap as narrow as this crystal's is often half the real one, or less."]}, "run_times": {"this_property": ["r²SCAN single point with band energies, 4 runs (30 atoms, 96 k-points, spin-polarised): from 45 s (bands at 71 k-points) to 3.0 min (bands at 320 k-points) on 16 vCPUs, summing to 7.2 min.", "BoltzTraP2, band interpolation and Boltzmann transport (30 atoms, 8 bands, 326 irreducible k-points): 4 s on 4 vCPUs (Intel Xeon).", "Together these used 1.9 vCPU-hours."]}}